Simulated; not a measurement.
{"property": "formation energy and charge levels of a defect in a 2D semiconductor or insulator", "host": "monolayer HfSe₂ (1T)", "formula": "HfSe2", "defect": "an adatom of Cl", "symbol": "Cl_ad", "series": ["Adatoms on monolayer HfSe₂, with what is put in changing", "Monolayers with Cl as an adatom, with the host changing"], "method": "Plane-wave PAW DFT in our DFT code, on a free-standing monolayer that repeats only in its plane, with no symmetry and no vibrations. r²SCAN+rVV10 made 90 rough relaxations in a cell of 36 sites at one k-point, from different sites, remade bonds, random moves and net spins, and from the lowest neutral shapes among 120 relaxations in the learned potential PET-MAD and in another. r²SCAN+rVV10 relaxed the lowest few at each charge in the main cell of 108 sites at Γ, and HSE06, which has no dispersion here, relaxed the lowest few of those, and each charge's shape at the next. r²SCAN+rVV10 also tried HSE06's lowest. rev-vdW-DF2 relaxed only r²SCAN+rVV10's lowest, or failing that HSE06's. Each of these three functionals has its own lattice, which is held. Forces were brought under 0.025 eV/Å. The charges from −2 to +2 were tried. The screened hybrid is a single point on HSE06's structure. It is r²SCAN with a share of exact exchange that follows the sheet's calculated screening, from 8% at short range to 100% at long range. Spin–orbit coupling is only in the values that name it, which are single points with any moment along the normal. Each listed charge's lowest state in the main cell was tested by our DFT code's search for lower electronic states. A charged cell is corrected to a lone defect by our own form of the dielectric-slab correction (after Komsa and others, Phys. Rev. X 4, 031044), with r²SCAN+rVV10's static polarisabilities and the far atoms' potentials.", "lab_check_and_known_error": "This kind missed its lab check for levels, sites and ionisation energies, and passed it for the type of doping. The levels were measured by tunnelling in Mo and W dichalcogenides on substrates, while these sheets are free, and are themselves uncertain by 0.1 to 0.35 eV. With spin–orbit shifts added, HSE06's one-electron levels missed 21 measured depths by 0.30 eV on average (14% of the gap, against a mark of 10%), mostly by being shallower, and ordered 87% of clearly different pairs rightly. Its charge transition levels missed 12 by 0.29 eV (15%), the screened hybrid's by 0.27 (14%), and both ordered only 55% rightly. HSE06 had the measured type of doping in 24 of 26 cases, and the site, shape or spin in 10 of 14, some of them measured on thicker crystals, and two hosts' ionisation energies missed by 3% on average. Before doubtful measurements were set aside those were 25 of 29, 10 of 15 and, for three hosts, 6%. No formation energy was checked against a measurement. In r²SCAN+rVV10, and mostly in Mo and W dichalcogenides, a cell about twice as large moved formation energies and levels by 0.02 eV on average (under 1% of the mean energy or gap), though a shallow carrier's can move by 0.2. In that functional VASP repeated 49 formation energies to 0.02 eV on average (0.7% of their mean size), and 99 levels to under 0.01 eV (0.3% of the gap). In 59 cases from across this kind, a search with three times the starts found an HSE06 state that was over 0.1 eV lower (4% of a typical gap) at 10 of 195 charges, by up to 0.85 eV, though at none in a Mo or W dichalcogenide.", "definitions": "A defect counts as named while its guests stay near their sites and no other atom leaves its own by most of a bond. Other defects of the same atoms, such as swaps, weren't searched in full. Charge transition levels are thermodynamic, between the lowest shapes and spins found at each charge, and include the weakly screened energy of charging a sheet in vacuum. Of the band gaps, only the screened hybrid's and G₀W₀'s have that energy too, so a level just beyond another method's edge (a negative depth) can be inside a free sheet's gap. The screened hybrid's depths can be a few tenths of an eV too large, as its gap is mostly wider than G₀W₀'s and lacks spin–orbit coupling. A substrate or a dielectric would narrow the gap, and make donors and acceptors shallower. A carrier spreads over the cell if its mean weight on the outer half of the atoms is over 60% of that on all. A charge that is only such a carrier isn't counted, and a method that doesn't hold a charge has no value for its levels. A defect that is positive at mid-gap acts as a donor, and one that is negative as an acceptor, while a neutral one may still be a deep trap. There two charges are given where a level lies within 0.1 eV, and a neutral defect's spread carrier counts as given up. The screening length is 2π times the in-plane polarisability. One-electron levels are Kohn–Sham eigenvalues above that method's valence band, aligned by the far atoms with no charge correction. They're among the ten bands on either side of the last filled one, less those that spread over the cell. Without spin or spin–orbit coupling each holds two electrons. HSE06's solid reservoirs have r²SCAN+rVV10's cells, which are scaled to its own minimum unless they hold layers, chains or molecules. In a limit that is rich in one of the host's elements, the monolayer sets the other's, and no further compound is considered. A method in which the monolayer is unstable against its elements has no such limits. Heights count from the bent sheet, and nearest atoms are in Å from the defect's middle, with z along the normal. Moments are Hirshfeld's. A small v is a vacancy.", "notes": ["At the charge +2, r²SCAN+rVV10 didn't hold a further hole at the defect.", "At the charge -2, r²SCAN+rVV10 didn't hold a further electron at the defect."], "host_values": {"lattice_constants_Å": {"HSE06": [3.771], "r²SCAN+rVV10": [3.755], "rev-vdW-DF2": [3.75]}, "bonds_in_HSE06_Å": {"Hf–Se": [2.68]}, "band_gap_eV": {"HSE06": 1.36, "screened hybrid": 2.06, "r²SCAN+rVV10": 0.95, "rev-vdW-DF2": 0.57, "r²SCAN+rVV10 with spin–orbit coupling": 0.78, "G₀W₀ from r²SCAN, on HSE06's structure": 2.03}, "valence_band_from_the_vacuum_eV": {"HSE06": -6.14, "screened hybrid": -6.49, "r²SCAN+rVV10": -5.9, "rev-vdW-DF2": -5.69, "r²SCAN+rVV10 with spin–orbit coupling": -5.71}, "static_screening_length_in_r²SCAN+rVV10_Å": 133.8, "formation_energy_eV_per_formula_unit": {"HSE06": -4.65, "r²SCAN+rVV10": -4.4, "rev-vdW-DF2": -3.82}}, "formation_energy_when_neutral_eV": {"caution": "Some of these results are doubtful; see the notes after them.", "from Cl₂ gas": {"HSE06": 0.43, "r²SCAN+rVV10": 0.02, "rev-vdW-DF2": -0.25}, "notes_on_the_results": {"caution": ["A carrier spreads over the cell, so this value depends on the cell's size. In r²SCAN+rVV10 it moves by +0.28 eV from Γ to the zone's boundary."]}}, "energy_released_as_the_free_neutral_atom_joins_the_sheet_eV": {"HSE06": 0.88, "r²SCAN+rVV10": 1.29, "rev-vdW-DF2": 1.66}, "charge_with_the_Fermi_level_at_mid_gap": {"HSE06": "-1", "screened hybrid": "-1", "r²SCAN+rVV10": "-1", "rev-vdW-DF2": "-1"}, "charges_stable_within_the_gap": {"HSE06": [1, -1], "screened hybrid": [1, -1]}, "charge_transition_levels": [{"transition": "(+1/0)", "caution": "Some of these results are doubtful; see the notes after them.", "from_the_vacuum_eV": {"HSE06": -5.68, "screened hybrid": -5.8, "r²SCAN+rVV10": -5.94, "rev-vdW-DF2": -6.11, "r²SCAN+rVV10 with spin–orbit coupling": -6.09}, "above_the_valence_band_eV": {"HSE06": 0.46, "screened hybrid": 0.7, "r²SCAN+rVV10": -0.04, "rev-vdW-DF2": -0.42, "r²SCAN+rVV10 with spin–orbit coupling": -0.37}, "below_the_conduction_band_eV": {"HSE06": 0.9, "screened hybrid": 1.36, "r²SCAN+rVV10": 0.99, "rev-vdW-DF2": 0.99, "r²SCAN+rVV10 with spin–orbit coupling": 1.15}, "notes_on_the_results": {"caution": ["A carrier spreads over the cell at one of the two charges, so this value depends on the cell's size. In r²SCAN+rVV10 it moves by +0.24 eV from Γ to the zone's boundary. In HSE06 the charge 0 is never the lowest (negative U)."]}}, {"transition": "(0/-1)", "caution": "Some of these results are doubtful; see the notes after them.", "from_the_vacuum_eV": {"HSE06": -5.92, "screened hybrid": -5.95, "r²SCAN+rVV10": -5.71, "rev-vdW-DF2": -5.51, "r²SCAN+rVV10 with spin–orbit coupling": -5.54}, "above_the_valence_band_eV": {"HSE06": 0.22, "screened hybrid": 0.55, "r²SCAN+rVV10": 0.18, "rev-vdW-DF2": 0.18, "r²SCAN+rVV10 with spin–orbit coupling": 0.17}, "below_the_conduction_band_eV": {"HSE06": 1.14, "screened hybrid": 1.51, "r²SCAN+rVV10": 0.77, "rev-vdW-DF2": 0.39, "r²SCAN+rVV10 with spin–orbit coupling": 0.61}, "notes_on_the_results": {"caution": ["A carrier spreads over the cell, so this is a shallow, band-like level whose depth is mostly set by the cell's size, above all in the screened hybrid. In r²SCAN+rVV10 it moves by -0.20 eV from Γ to the zone's boundary. In HSE06 the charge 0 is never the lowest (negative U)."]}}, {"transition": "(+1/-1)", "from_the_vacuum_eV": {"HSE06": -5.8, "screened hybrid": -5.87, "r²SCAN+rVV10": -5.83, "rev-vdW-DF2": -5.81, "r²SCAN+rVV10 with spin–orbit coupling": -5.81}, "above_the_valence_band_eV": {"HSE06": 0.34, "screened hybrid": 0.62, "r²SCAN+rVV10": 0.07, "rev-vdW-DF2": -0.12, "r²SCAN+rVV10 with spin–orbit coupling": -0.1}, "below_the_conduction_band_eV": {"HSE06": 1.02, "screened hybrid": 1.43, "r²SCAN+rVV10": 0.88, "rev-vdW-DF2": 0.69, "r²SCAN+rVV10 with spin–orbit coupling": 0.88}}], "agreement_of_the_methods": "HSE06, r²SCAN+rVV10 and rev-vdW-DF2 disagree on the sign of the formation energy from the elements, and span 0.68 eV, or 158% of the largest. HSE06, screened hybrid, r²SCAN+rVV10 and rev-vdW-DF2 agree on its charge at mid-gap. From the vacuum, the 4 functionals' (+1/0) levels span 0.43 eV, or 32% of HSE06's gap. From the vacuum, the 4 functionals' (0/-1) levels span 0.44 eV, or 32% of HSE06's gap. From the vacuum, the 4 functionals' (+1/-1) levels span 0.07 eV, or 5% of HSE06's gap.", "states": [{"charge": 1, "method": "HSE06", "net_spin_μB": 0, "structure": "One Cl lies 1.96 Å beyond the sheet's outer plane of atoms, in line with a site of Se along the normal, with 1 Se at 2.15 Å.", "Bader_charges_e": ["Cl -0.28"], "one_electron_levels_in_the_gap_eV": {"HSE06": [], "r²SCAN+rVV10 with spin–orbit coupling": ["0.67 (×2): empty"]}, "charge_correction_eV": 0.45, "nearest_atoms": ["Cl 0.00 0.00 3.44", "Se 0.01 0.00 1.29", "Se -3.75 0.02 1.50", "Se -1.86 -3.26 1.50", "Se -1.88 3.25 1.50", "Se 1.88 -3.26 1.50", "Se 1.90 3.25 1.50", "Se 3.77 0.02 1.50", "Hf -2.06 1.20 -0.15", "Hf 0.01 -2.39 -0.15", "Hf 2.08 1.20 -0.14"], "next_states_found": [{"higher_by_eV": {"HSE06": 0.19}, "net_spin_μB": 0, "structure": "One Se lies 0.53 Å beyond the sheet's outer plane of atoms, with 1 Se at 2.40 Å, 1 Cl at 2.63 Å and 2 Hf at 2.64 and 2.90 Å. One Cl lies 0.45 Å outwards and 0.99 Å sideways from a site of Se, with 1 Se at 2.63 Å and 2 Hf at 2.63 Å. From it, that site's other neighbours are 1 Hf at 4.02 Å. The sheet bends by 0.3 Å across the cell."}]}, {"charge": 0, "method": "HSE06", "net_spin_μB": 1, "structure": "One Cl lies 1.72 Å beyond the sheet's outer plane of atoms, in line with a site of Hf along the normal, with 1 Hf at 2.42 Å. The sheet bends by 0.4 Å across the cell.", "Bader_charges_e": ["Cl -0.62"], "holes_spread_over_the_cell": 1, "one_electron_levels_in_the_gap_eV": {"HSE06": [], "r²SCAN+rVV10 with spin–orbit coupling": []}, "nearest_atoms": ["Cl 0.00 0.00 3.68", "Hf -0.01 0.00 1.25", "Se 2.24 -1.32 1.98", "Se -0.03 2.60 1.98", "Se -2.27 -1.30 1.98"], "next_states_found": [{"higher_by_eV": {"HSE06": 0.24}, "net_spin_μB": 1, "structure": "One Cl lies 2.40 Å beyond the sheet's outer plane of atoms, in line with a site of Se along the normal, with 1 Se at 2.45 Å."}]}, {"charge": -1, "method": "HSE06", "net_spin_μB": 0, "structure": "One Cl lies 1.74 Å beyond the sheet's outer plane of atoms, in line with a site of Hf along the normal, with 1 Hf at 2.44 Å. The sheet bends by 0.4 Å across the cell.", "Bader_charges_e": ["Cl -0.64"], "one_electron_levels_in_the_gap_eV": {"HSE06": [], "r²SCAN+rVV10 with spin–orbit coupling": []}, "charge_correction_eV": 0.49, "nearest_atoms": ["Cl 0.00 0.00 3.70", "Hf 0.00 0.00 1.26", "Se 0.00 2.60 1.98", "Se 2.25 -1.30 1.98", "Se -2.25 -1.30 1.98"]}], "lowest_neutral_shapes_of_the_search": [{"method": "r²SCAN+rVV10, roughly, in the small cell", "above_the_lowest_eV": 0.0, "net_spin_μB": 1, "structure": "One Cl lies 2.39 Å beyond the sheet's outer plane of atoms, in line with a site of Se along the normal, with 1 Se at 2.45 Å."}, {"method": "r²SCAN+rVV10, roughly, in the small cell", "above_the_lowest_eV": 0.09, "net_spin_μB": 1, "structure": "One Cl lies 1.63 Å beyond the sheet's outer plane of atoms, in line with a site of Hf along the normal, with 1 Hf at 2.44 Å. The sheet bends by 0.2 Å across the cell."}, {"method": "r²SCAN+rVV10, roughly, in the small cell", "above_the_lowest_eV": 0.1, "net_spin_μB": 1, "structure": "One Cl lies 1.54 Å beyond the sheet's outer plane of atoms, leaning from its nearest atom, with 1 Hf at 2.53 Å. The sheet bends by 0.1 Å across the cell."}, {"method": "r²SCAN+rVV10, roughly, in the small cell", "above_the_lowest_eV": 1.03, "net_spin_μB": 1, "structure": "One Se lies 0.50 Å beyond the sheet's outer plane of atoms, in a hollow, with 1 Se at 2.44 Å, 1 Cl at 2.55 Å and 2 Hf at 2.63 and 2.88 Å. One Cl lies 0.45 Å outwards and 1.01 Å sideways from a site of Se, with 1 Se at 2.55 Å and 2 Hf at 2.63 and 2.67 Å. From it, that site's other neighbours are 1 Hf at 4.00 Å."}], "run_times": ["r²SCAN+rVV10 single point in our DFT code (36 atoms): 17 s on 4 vCPUs (AMD EPYC).", "r²SCAN+rVV10 rough relaxations of the search, up to eight in turn, in our DFT code, 14 runs (37 atoms): 67 to 11,010 s each on 4 vCPUs (AMD EPYC, Intel Xeon).", "relaxations with a learned potential, and not DFT (37 atoms): 9 s on one shared H100.", "relaxations with the learned potential PET-MAD, and not DFT (37 atoms): 110 s on 16 vCPUs (AMD EPYC).", "r²SCAN+rVV10 single point in our DFT code, 5 runs (108 to 109 atoms): 53 to 116 s each on 16 vCPUs (AMD EPYC, Intel Xeon).", "r²SCAN+rVV10 relaxation in our DFT code, 12 runs (109 atoms): 89 to 13,164 s each on 16 vCPUs (AMD EPYC, Intel Xeon).", "HSE06 single point in our DFT code (108 atoms): 14 s on one H200.", "HSE06 relaxation in our DFT code, 5 runs (109 atoms): 209 to 902 s each on 16 vCPUs (AMD EPYC, Intel Xeon).", "HSE06 relaxation in our DFT code, 3 runs (109 atoms): 18 to 25 s each on one H200.", "HSE06 search for a lower electronic state in our DFT code, 3 runs (109 atoms): 54 to 71 s each on one H200.", "r²SCAN+rVV10 search for a lower electronic state in our DFT code, 3 runs (109 atoms): 238 to 574 s each on 16 vCPUs (AMD EPYC).", "screened hybrid single point in our DFT code (108 atoms): 35 s on one H200.", "screened hybrid single point with a search for a lower electronic state in our DFT code, 3 runs (109 atoms): 60 to 214 s each on one H200.", "rev-vdW-DF2 single point in our DFT code (108 atoms): 38 s on 16 vCPUs (AMD EPYC).", "rev-vdW-DF2 relaxation with a search for a lower electronic state in our DFT code, 3 runs (109 atoms): 70 to 280 s each on 16 vCPUs (AMD EPYC, Intel Xeon).", "r²SCAN+rVV10 spin–orbit single point in our DFT code (108 atoms): 21 s on one H100.", "r²SCAN+rVV10 spin–orbit single point with a search for a lower electronic state in our DFT code, 3 runs (109 atoms): 24 to 70 s each on one H200."]}